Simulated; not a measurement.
{"formula": "KMnSb", "space_group": "P4/nmm", "property": "band gap and magnetic moments under pressure", "method": {"name": "r²SCAN+rVV10, from cells of slightly less and more volume with the shape and atoms relaxed, at 0 K", "program": "dft", "known_error": "In our tests of r²SCAN on nine mostly stiff crystals without moments, the gap's dE/d ln V was on average 1.0 eV from the measured one and its dE/dP 7 meV per GPa, though a soft crystal's error per GPa can be many times that, and those tests say nothing of a magnet's slopes."}, "notes": ["The slopes leave out spin–orbit coupling, which can change them.", "The remaining notes are on the crystal's structure and ground state.", "Without a U, the gap in r²SCAN+rVV10 of a compound with moments on an open d shell can be several times too narrow.", "With spin–orbit coupling a gap in r²SCAN+rVV10 is usually too narrow, so it needn't be nearer the real one than the gap without.", "r²SCAN+rVV10 can choose the wrong magnetic order, or give one to a crystal that really has none."], "caution": "Some of these results are doubtful; see the notes after them.", "structure": {"origin_choice": 2, "cell": {"a": 4.626, "c": 8.114}, "sites": [["K", "2c", 0.25, 0.25, 0.3492], ["Mn", "2a", 0.75, 0.25, 0], ["Sb", "2c", 0.25, 0.25, 0.8073]], "relaxed_in": "r²SCAN+rVV10", "starting_structure": "a measured one from the Crystallography Open Database"}, "values": {"gap_slope_with_pressure_meV_per_GPa": null, "gap_slope_with_log_volume_eV": null, "least_direct_gap_slope_with_log_volume_eV": 0.16, "log_moment_slope_with_log_volume": 0.16, "hydrostatic_bulk_modulus_GPa": 28.1}, "ground_state": {"method": "r²SCAN+rVV10", "program": "dft", "energy_above_hull_meV_per_atom": 0, "band_gap_eV": 1.24, "band_gap_with_spin_orbit_eV": 1.14, "magnetic_order": "antiferromagnetic"}, "notes_on_the_results": {"notes": ["With 2% less and more volume (steps of 0.02 in ln V), and the shape and atoms relaxed, in the same magnetic order, the pressure changes by +0.59 and −0.53 GPa, which is a bulk modulus of 28.1 GPa. Each 1% of volume changes a by 0.28% and c by 0.43%.", "The r²SCAN+rVV10 gap changes by −21 meV when squeezed and by +2 meV when stretched. Those make no single slope, as the bottom of the conduction bands moves to another k-point when squeezed. The squeezed side alone gives a dE/d ln V of 1.06 eV and the stretched side 0.11, and neither counts as a result.", "The least direct gap changes by −5 meV when squeezed and by +1 meV when stretched, so its dE/d ln V is 0.16 eV and its dE/dP is −5.5 meV per GPa. The two sides differ, so that slope is rough.", "The integral of the spin density's size, which is 1.56 μB per atom, changes by −0.33% when squeezed and by +0.31% when stretched, so d ln m/d ln V is 0.16.", "A slope of under 1 eV in the volume is within the method's error, so even its sign is unsure."]}, "run_times": {"this_property": ["r²SCAN+rVV10 relaxation in a fixed cell, 5 runs (6 atoms, 216 k-points, spin-polarised): from 9 s (1 step) to 17 s (4 steps) on 16 vCPUs (AMD EPYC), summing to 68 s.", "r²SCAN+rVV10 single point with band energies, 3 runs (6 atoms, 216 k-points, bands at 35 k-points, spin-polarised): 22 to 23 s each on 4 vCPUs (AMD EPYC), summing to 68 s.", "Together these used 23 vCPU-minutes."]}}